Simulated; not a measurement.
{"formula": "Co2FeF6", "space_group": "P4_2/mnm", "property": "lattice thermal conductivity", "of": {"temperature_K": 300}, "method": {"name": "the phonons' Boltzmann equation with three-phonon, four-phonon and isotope scattering but none by spins, and wave-like tunnelling between branches, on forces from r²SCAN+U", "program": "The DFT code, phono3py 4.13 and FourPhonon 1.3, with our own scripts for the force constants", "known_error": "In our test of r²SCAN near 300 K on 44 crystals that are bonded in three dimensions, it lay typically 13% above single crystals' measured values and 50% above polycrystals', and one in ten was off by a factor of 2. None of those was a metal or a magnet, or held hydrogen."}, "notes": ["The crystal is taken as perfectly ordered, and any mixing of its elements on one kind of site, as in a solid solution, would usually lower the conductivity, and greatly if their masses differ widely.", "The conductivity is a mean over directions, for the perfect lattice as it is at 0 K, whether or not that survives to this temperature.", "The force constants were fitted to the forces in 66 randomly displaced supercells, with Born charges found by perturbation theory with PBEsol+U, on the crystal as relaxed in that, with a U of 3.32 eV on Co and 3.5 eV on Fe.", "The forces are those of the antiferromagnetic state that was calculated, at 0 K. Heat that the spins carry is left out, and so is their scattering of phonons. That scattering would lower the lattice's part, above all where the spins are disordered. In our test at 300 K, MnF₂, MnO and MnTe, and NiO and Fe₂O₃ with a U, came out at 0.7 to 1.4 times their measured conductivities, but Cr₂O₃ at 3.4 times.", "The strongest bonds set the cubic forces' share, which says little of a loosely held atom.", "The carriers' medians are weighted by the heat that each mode carries, and that of the free path needn't be the product of the other two. These medians follow whichever modes still carry the heat, so more scattering can raise them.", "Branches are counted from the lowest at each wavevector.", "The phonons' mesh has 405 wavevectors, and a listed mode's share of the heat is that of all its equivalent wavevectors together. The modes nearest Γ also stand for the longer waves that the mesh misses, so their shares, and those of the lowest frequencies, depend on the mesh.", "Tunnelling between branches is in the conductivity, and is left out of the shares of the heat and of the medians.", "An element's sites are numbered in the order in which the structure lists them.", "The heat capacity and the diffusivity too are the vibrations' alone.", "Wavevectors q are in the reciprocal axes of the conventional cell.", "The remaining notes are on the crystal's structure and ground state.", "In our tests on five chlorides and bromides, the gap in r²SCAN with a U was up to 1.5 eV too narrow. We have tested no fluoride, whose gap may be several eV too narrow.", "r²SCAN+U can choose the wrong magnetic order, or give one to a crystal that really has none."], "caution": "Some of these results are doubtful; see the notes after them.", "values": {"conductivity_W_per_m_K": 8.2, "conductivity_by_axis_W_per_m_K": {"a": 7.3, "b": 7.3, "c": 10}, "isotopically_pure_conductivity_W_per_m_K": 8.3, "conductivity_in_100_nm_grains_W_per_m_K": 6.4, "conductivity_by_axis_within_one_100_nm_grain_W_per_m_K": {"a": 5.7, "b": 5.7, "c": 7.8}, "frequency_below_which_heat_is_carried_in_100_nm_grains_cm-1": {"50%": 93, "90%": 208}, "percent_of_heat_by_the_lowest_three_branches_in_100_nm_grains": 48, "lattice_thermal_diffusivity_mm2_per_s": 2.7, "isochoric_heat_capacity_MJ_per_m3_K": 3.0, "heat_carriers": {"median_free_path_nm": 18, "median_speed_km_per_s": 2.9, "median_lifetime_ps": 5.1, "percent_of_heat_capacity_that_carries_half_the_heat": 2.2}, "frequency_below_which_heat_is_carried_cm-1": {"50%": 81, "90%": 197}, "percent_of_heat_by_frequency_cm-1": {"0 to 50": 28, "50 to 100": 36, "100 to 150": 17, "150 to 200": 9, "200 to 250": 4, "250 to 300": 3, "over 300": 2}, "percent_of_heat_by_branch": {"1": 25, "2": 18, "3": 14, "4": 4, "5": 4, "6": 3, "7 to 54": 31}, "modes_that_carry_the_most_heat": [{"branch": 3, "at": "q = (1/9, 0, 1/5)", "equivalent_wavevectors": 8, "frequency_cm-1": 63, "speed_km_per_s": 6.0, "lifetime_ps": 12, "percent_of_heat": 3.5}, {"branch": 1, "at": "q = (1/9, 0, 1/5)", "equivalent_wavevectors": 8, "frequency_cm-1": 27, "speed_km_per_s": 2.6, "lifetime_ps": 54, "percent_of_heat": 3.0}, {"branch": 3, "at": "q = (0, 0, 1/5)", "equivalent_wavevectors": 2, "frequency_cm-1": 46, "speed_km_per_s": 6.6, "lifetime_ps": 30, "percent_of_heat": 2.7}, {"branch": 3, "at": "q = (1/9, 0, 0)", "equivalent_wavevectors": 4, "frequency_cm-1": 42, "speed_km_per_s": 5.2, "lifetime_ps": 18, "percent_of_heat": 2.4}, {"branch": 1, "at": "q = (1/9, 0, 0)", "equivalent_wavevectors": 4, "frequency_cm-1": 22, "speed_km_per_s": 2.8, "lifetime_ps": 56, "percent_of_heat": 2.2}, {"branch": 2, "at": "q = (1/9, 0, 0)", "equivalent_wavevectors": 4, "frequency_cm-1": 35, "speed_km_per_s": 4.3, "lifetime_ps": 24, "percent_of_heat": 2.2}, {"branch": 2, "at": "q = (1/9, 0, 1/5)", "equivalent_wavevectors": 8, "frequency_cm-1": 39, "speed_km_per_s": 3.9, "lifetime_ps": 17, "percent_of_heat": 2.1}, {"branch": 1, "at": "q = (2/9, 1/9, 0)", "equivalent_wavevectors": 8, "frequency_cm-1": 44, "speed_km_per_s": 5.3, "lifetime_ps": 10, "percent_of_heat": 1.8}], "heat_capacity_weighted_anharmonic_linewidth_percent_of_frequency": 2.6, "cubic_forces_at_classical_thermal_displacements_percent_of_harmonic": 22, "four_phonon_percent_of_heat_carrying_phonons_scattering": 13, "tunnelling_percent_of_conductivity": 9}, "structure": {"cell": {"a": 4.693, "c": 9.689}, "sites": [["Co", "4e", 0, 0, 0.3332], ["Fe", "2a", 0, 0, 0], ["F", "4f", 0.3043, 0.3043, 0], ["F", "8j", 0.3024, 0.3024, 0.3305]], "relaxed_in": "r²SCAN+U (U = 2.3 eV on Co and 2.5 eV on Fe)", "starting_structure": "a guess, made by putting other elements into another crystal's structure, and relaxing or resizing it with learned potentials"}, "ground_state": {"method": "r²SCAN+U", "program": "dft", "energy_above_hull_meV_per_atom": 2, "magnetic_order": "antiferromagnetic"}, "notes_on_the_results": {"notes": ["Those differ slightly, which adds to the error of any difference between the runs, and can by itself fail a check.", "The conductivity would be 15% higher without four-phonon scattering, and unchanged in the relaxation-time approximation.", "Our own correction for the longest sound waves, which phono3py's mesh samples poorly, gives 9% of the conductivity.", "The grains' walls are taken to scatter every phonon. The conductivity in grains includes 0.73 W/(m K) of tunnelling, which was calculated again with the walls' scattering added to the modes' widths. The values by axis within one grain include tunnelling.", "Tunnelling isn't calculated again for the mean values without four-phonon scattering and with one isotope of each element, but is held at 0.73 W/(m K).", "By the fitted force constants, the lowest optical mode at Γ is 57 cm⁻¹, moving the atoms mostly perpendicular to c, with 100% of its kinetic energy on F (69% on F2 and 31% on F1); and the lowest mode of the waves that double the cell, at Z, is 48 cm⁻¹, moving the atoms mostly perpendicular to c, with 41% of its kinetic energy on Co, 39% on F (27% on F2 and 12% on F1) and 21% on Fe. A mode can be low because its atoms are heavy, so these shares needn't show which atom is held most loosely.", "A separate calculation of its harmonic spectrum, by frozen waves, found no imaginary mode at its own wavevectors."]}, "run_times": {"this_property": ["Drawing of randomly displaced supercells: 3 s on 4 vCPUs (AMD EPYC).", "r²SCAN+U single point, 69 runs (spin-polarised): from 43 s (72 atoms, 6 k-points) to 7.4 min (90 atoms, 8 k-points) on 16 vCPUs, summing to 3.1 h.", "r²SCAN+U single point (90 atoms, 3 k-points, spin-polarised): 32 min on 16 vCPUs (Intel Xeon).", "PBEsol+U single point, 5 runs (18 atoms, spin-polarised): from 18 s (32 k-points, light settings) to 55 s (192 k-points) on 4 vCPUs (Intel Xeon), summing to 2.9 min.", "PBEsol+U search for the lowest filling of the orbitals, 2 runs (18 atoms, 18 k-points, spin-polarised, light settings): 18 s to 2.9 min each on 4 vCPUs.", "PBEsol+U relaxation (18 atoms, 75 k-points, spin-polarised, 5 steps): 17 s on 16 vCPUs (Intel Xeon).", "PBEsol+U single point with band energies, 2 runs (18 atoms, 192 k-points, spin-polarised): 11 s (bands at 87 k-points) and 13 s (bands at 23 k-points) on 16 vCPUs.", "PBEsol+U DFPT permittivity and Born charges with their ground state (18 atoms, 64 k-points, further k-points of its own for the field's response, spin-polarised): 3.5 min on 16 vCPUs (Intel Xeon).", "phono3py and FourPhonon, phonon Boltzmann transport with three-phonon scattering and randomly sampled four-phonon processes, after a fit of force constants to given forces (18 atoms, 405 three-phonon q-points): 2.5 min on 16 vCPUs (AMD EPYC).", "Together these used 61 vCPU-hours."]}}